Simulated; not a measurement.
{"formula": "MgRh2Al2", "space_group": "P4/mbm", "property": "orbital make-up of the electronic states", "method": {"name": "r²SCAN, with Löwdin's projections of the states", "program": "our DFT code", "known_error": "In our tests on 61 crystals, our DFT code and VASP agreed within 0.05 eV on a centre and 1 point on a share nine times in ten, but another choice of orbitals often changes a share by 10 to 60% of itself, and typically moves a centre by 0.1 eV, or by 0.3 for an early metal's d and 0.7 for a metal's p."}, "notes": ["Our DFT code projects the states on free atoms' orbitals, made orthogonal by Löwdin's method, and our own script averages over energy, so counts and shares are approximate.", "A shell's centre is the mean energy of the middle 80% of its filled states, over all its element's atoms, and its marks are the means around their 10% and 90% points. Its count includes its share of the bonds, so a formally empty shell has one too.", "Energies are from the Fermi level, and states are counted down to −12 eV, or −17 for Al 3p. A shell may have gaps between its marks, so its centre is a mean and needn't be a level. Weight in a distant band can pull a mark far out, and the centre too.", "Densities of states are of both spins, and are converged to about 5%, except beside narrow peaks and in dips. Those at the Fermi level are averaged over about 0.1 eV, so beside a steep edge they take in its tail.", "The rest of the states lies in shells that aren't named, such as most elements' outer s, or in no orbital, as between the atoms. Most metals' empty p shells aren't projected on, so their neighbours' counts and shares take in part of that weight."], "values": {"filled_shells": {"Rh 4d": {"electrons_per_atom": 8.6, "centre_eV": -2.81, "lower_mark_eV": -4.8, "upper_mark_eV": -1.3}, "Al 3p": {"electrons_per_atom": 2.3, "centre_eV": -3.72, "lower_mark_eV": -6.9, "upper_mark_eV": -0.8}}, "states_at_the_fermi_level_per_eV_per_atom": 0.28, "mean_states_per_eV_per_atom_in_ranges_from_the_fermi_level": {"−1.5 to 0 eV": 0.45, "−0.3 to 0 eV": 0.3, "0 to 0.3 eV": 0.26, "0 to 1.5 eV": 0.28}, "shares_at_the_fermi_level_percent": {"Rh 4d": 44, "Al 3p": 37, "the rest": 19}, "states_at_the_fermi_level_per_eV_per_atom_of_its_element": {"Rh 4d": 0.31, "Al 3p": 0.26}}, "structure": {"cell": {"a": 7.134, "c": 2.926}, "sites": [["Mg", "2a", 0, 0, 0], ["Rh", "4g", 0.1523, 0.6523, 0], ["Al", "4h", 0.3571, 0.8571, 0.5]], "relaxed_in": "r²SCAN", "starting_structure": "a calculated one from the Alexandria database"}, "ground_state": {"method": "r²SCAN", "program": "our DFT code", "energy_above_hull_meV_per_atom": 76, "magnetic_order": "none"}, "notes_on_the_results": {"notes": ["Within 1.5 eV of the Fermi level the density of states, per eV and atom and averaged over about 0.1 eV, is highest (1.04) at the lower end of that range. Within 1.5 eV of the Fermi level it is lowest (0.23) at +0.75 eV."]}, "run_times": {"this_property": ["Our DFT code, r²SCAN single point with density of states (10 atoms, 300 k-points, 1,782-point k-mesh for the density of states): 10 s on 16 vCPUs (AMD EPYC)."]}}